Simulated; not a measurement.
{"formula": "BaZn2Si2", "space_group": "I4/mmm", "property": "surface energy and work function", "of": {"face": "(1 0 3)", "termination": "Zn, with Si at 0.30 Å beneath it as cut"}, "method": {"name": "r²SCAN on a slab", "program": "dft", "known_error": "In our r²SCAN tests, work functions were 0.2 eV too low on average and up to 0.7 (37 faces of 16 crystals), and five elements' mean surface energies within 21% of measurement; compounds' are untested."}, "notes": ["The surface stress is rough: in our test on one face of a metal, it went from 0.8 to 1.9 N/m with the mesh and the thickness.", "The cut breaks 15.8 Ba–Zn (3.38 Å), 10.6 Ba–Si (3.40 Å), 5.3 Zn–Si (2.60 Å) and 2.6 Si–Si (2.44 Å) bonds per nm², besides 5.3 Zn–Zn (3.18 Å) contacts, for the two new faces together.", "The slab is bare and stoichiometric. A learned potential (PET-OMat) chose its cut and starting positions, from which r²SCAN relaxed it. A reconstruction may have been missed, and no other thickness was tried."], "caution": "The crystal's structure or ground state is in some doubt; see the notes after the results.", "values": {"surface_energy_J_per_m2": 0.75, "work_function_eV": 3.52, "tensile_surface_stress_averaged_over_directions_N_per_m": 1.6, "outer_atoms_move_out_from_slab_middle_A": {"Zn": -0.31}}, "structure": {"cell": {"a": 4.492, "c": 10.128}, "sites": [["Ba", "2a", 0, 0, 0], ["Zn", "4d", 0, 0.5, 0.25], ["Si", "4e", 0, 0, 0.3794]], "relaxed_in": "r²SCAN", "starting_structure": "a calculated one from the Materials Project", "slab": {"atoms": 30, "thickness_A": 16.2, "surface_cell": {"a": 4.49, "b": 8.72, "gamma": 104.9}}}, "ground_state": {"method": "r²SCAN", "program": "dft", "energy_above_hull_meV_per_atom": 0, "magnetic_order": "none"}, "notes_on_the_results": {"notes": ["The remaining notes are on the crystal's structure and ground state.", "Learned potentials relaxed some other structures of this formula and put them higher, and DFT didn't calculate them, so one may still be lower."]}, "run_times": {"this_property": ["The learned potential PET-OMat, first guess at the structure, which DFT may not use (5 atoms): 11 s on 4 vCPUs (AMD EPYC).", "The learned potential PET-OMat, screening and relaxations of candidate slabs, 3 runs (at most 112 atoms): from 31 s (1 face) to 2.0 min (12 faces) on 16 vCPUs (Intel Xeon), summing to 3.1 min.", "r²SCAN relaxation in a fixed cell, 3 runs (cell with vacuum, 5 steps): from 25 s (30 atoms, 36 k-points) to 41 s (40 atoms, 35 k-points) on 16 vCPUs (AMD EPYC), summing to 99 s.", "r²SCAN single point, 5 runs: from 21 s (10 atoms, 1,120 k-points) to 1.8 min (30 atoms, 91 k-points, cell with vacuum) on 16 vCPUs, summing to 3.8 min.", "r²SCAN single point (5 atoms, 2,275 k-points): 2.5 min on 4 vCPUs (Intel Xeon).", "Together these used 2.5 vCPU-hours.", "These runs were for 3 cuts of its faces together."]}}